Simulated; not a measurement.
{"material": "amorphous SiO₂/largely crystalline HfO₂ with an oxide layer of 50% Dy and 50% La", "family": "dipole layers between amorphous silica and largely crystalline hafnia", "design": {"dopant": "La", "codopant": "Dy", "share": 50}, "added_cations_1e14_per_cm2": {"Dy": 3.63, "La": 3.63}, "method": "Learned potentials made this structure. NEP89 quenched the two films, and PET-MAD relaxed them, and then, with every mass set to 25 u, melted the middle of the stack at 5000 K, held it at 3200 K for 4.5 ps, cooled it to 1400 K in 9 ps and then to 100 K, and relaxed it. r²SCAN in our DFT code at 500 eV (PAW, Γ point, dipole correction) then relaxed it for up to 12 steps, towards 0.12 eV/Å. Atoms tagged 0 stayed where the potentials put them, and those tagged 2 moved as one body. The undoped stacks' and crystalline oxides' values were calculated beforehand in our DFT code, with the same PAW files. A threshold shift is the vacuum step of a blank, which is the same stack with a layer of HfO₂, less this stack's. The learned potential is poor for open 4f shells, so it melted Y in place of Dy, and only the DFT relaxation tells the two apart. There Dy is trivalent, with its 4f electrons held in the core, so their levels are left out of the gap.", "check_against_measurements": "This method missed its check: for six elements, differences between mean shifts were 0.32 V off, where 0.25 was allowed and predicting no change gives 0.44. That supports a large change's direction, and not its size. The other quantities are unchecked. Measured with Dy alone, in other stacks: about −0.25 V from a 1 nm cap, of which an unknown share reached the interface (Van Elshocht et al., Journal of Vacuum Science and Technology B 27, 209, 2009).", "limits": "There is no silicon channel, gate metal or fixed charge, and the layer was put at the interface by hand. The potentials have no explicit long-range electrostatics. PET-MAD's energies favour large dipoles more than r²SCAN's do, so it probably exaggerates differences between layers. The slab's free faces can set its gap. The melt's height is fixed by an assumed volume for each oxide, which the added thickness mostly repeats.", "note": "This is one small glass. Its step scatters from glass to glass by 0.6 to 1.2 V, depending on the layer, so only the mean of many is a prediction. A state's shares are as our DFT code divides it among the atoms, and another division would give other shares.", "caution": "Some of these results are doubtful; see the notes after them.", "zero_of_the_shifts": "The blank only adds HfO₂ to HfO₂, which should shift nothing, yet its vacuum step lies 0.26 ± 0.05 V from that of the stack with no layer, for an unknown cause. So the zero of these shifts is unsure by about that much, and those from the blank were mostly more negative than the measured ones.", "threshold_shift_of_all_cells_V": {"mean": -0.479, "standard_error": 0.073, "cells": 128, "mean_from_the_stack_with_no_layer": -0.215}, "r2SCAN": {"vacuum_step_hafnia_less_silica_eV": -1.351, "slab_gap_eV": 4.026, "highest_filled_state_shares": {"O": 0.94, "Si": 0.03, "Hf": 0.01, "Dy": 0.0, "La": 0.02}, "lowest_empty_state_shares": {"O": 0.5, "Si": 0.01, "Hf": 0.3, "Dy": 0.17, "La": 0.03}, "threshold_shift_V": 0.401, "largest_force_left_eV_per_angstrom": 0.112, "dopants": {"Dy": {"effective_coordination_number": 5.57, "oxygen_bond_angstrom": 2.28, "share_of_its_oxygens_on_Si": 0.5, "share_of_its_oxygens_on_Hf": 0.68}, "La": {"effective_coordination_number": 5.32, "oxygen_bond_angstrom": 2.439, "share_of_its_oxygens_on_Si": 0.5, "share_of_its_oxygens_on_Hf": 0.5}}, "Si_O_Si_bridges": 40, "oxygens_on_one_Si": 16, "O_O_bonds": 0}, "structure_from_the_learned_potentials": {"cell_angstrom": [10.5, 10.5, 29.0], "elements": "O O O O Si O O Si O O O Si O O Si O O Si O O O O O O O O O O Si O Si O Si O O Si O Si O O O O Si O Si O O Si O O Si Si Si O O Si O O O O O Si Si O Si Si O Si Si Si O O O O O O O O O O Hf Hf Hf Hf Hf O Hf O O Hf Hf O O O O O O O O Hf O O O Hf Hf O Hf O O Hf Hf O Hf O O Hf O O O O O O Hf O O Hf Hf Hf O O Hf Hf Hf O Hf O O O O O O O O O Dy La O Dy La O O O O O La O O O O O Dy O La Dy", "tags": "01000010101100001000110010110110011101110110101010101000111111100011011021212121222121112212122222112212122111122221211112211211211122221111122111111111111111111111", "positions_angstrom": [[1.927, 1.31, 7.506], [6.228, 5.276, 9.896], [3.949, 4.829, 5.734], [0.362, 1.265, 5.385], [1.901, 1.433, 5.873], [4.692, 8.739, 5.25], [8.504, 5.912, 12.31], [2.369, 4.428, 5.864], [8.831, 9.726, 9.747], [0.579, 6.617, 7.308], [6.195, 7.225, 11.478], [5.332, 6.579, 10.276], [9.398, 4.539, 7.086], [5.057, 4.369, 7.935], [8.849, 8.543, 5.93], [2.846, 0.21, 5.358], [0.111, 9.458, 11.832], [0.757, 1.27, 8.622], [10.086, 7.746, 5.209], [2.122, 8.178, 5.729], [6.169, 1.839, 12.377], [1.872, 4.345, 11.187], [7.41, 8.107, 5.297], [7.438, 3.297, 8.311], [5.547, 2.701, 9.957], [5.612, 6.641, 6.544], [4.957, 7.715, 9.189], [2.684, 9.264, 10.83], [5.364, 5.053, 6.504], [0.047, 8.388, 19.394], [4.992, 2.355, 11.442], [6.166, 9.104, 7.368], [8.04, 3.655, 6.834], [8.843, 0.912, 11.793], [0.111, 5.133, 9.411], [9.267, 8.285, 9.12], [9.86, 1.13, 7.818], [1.17, 8.554, 10.968], [3.744, 1.295, 11.291], [0.916, 2.721, 9.325], [2.357, 2.89, 5.311], [0.377, 8.121, 9.592], [0.524, 3.875, 10.375], [6.804, 4.389, 6.023], [9.746, 0.005, 10.872], [1.598, 4.3, 7.32], [4.802, 9.576, 12.255], [5.981, 8.136, 6.061], [5.188, 8.374, 16.823], [1.528, 5.65, 5.11], [4.022, 10.234, 11.012], [9.491, 1.085, 6.23], [6.112, 3.879, 9.052], [8.904, 10.156, 5.779], [3.611, 9.394, 7.556], [0.962, 7.053, 5.791], [5.926, 2.842, 16.96], [1.49, 7.396, 12.066], [8.384, 7.236, 9.998], [0.596, 0.361, 9.937], [9.884, 3.466, 11.367], [4.177, 7.724, 15.734], [7.831, 7.168, 11.557], [8.875, 8.168, 7.504], [4.966, 9.235, 8.447], [0.256, 5.11, 7.824], [3.918, 6.151, 11.042], [7.756, 5.517, 16.323], [3.306, 9.262, 5.957], [3.214, 4.879, 11.84], [4.947, 10.271, 9.654], [8.444, 2.309, 6.01], [2.582, 6.625, 23.828], [5.906, 7.89, 19.672], [2.577, 1.376, 23.831], [4.621, 5.293, 18.428], [6.079, 9.065, 23.887], [0.646, 10.177, 17.442], [4.326, 1.415, 21.877], [6.175, 5.552, 16.235], [9.58, 5.254, 22.357], [4.33, 2.668, 23.461], [0.831, 7.917, 23.458], [1.595, 3.719, 14.579], [7.828, 7.918, 23.458], [3.189, 8.758, 14.949], [4.924, 5.075, 14.714], [7.899, 5.488, 18.023], [7.829, 1.418, 21.876], [0.83, 2.667, 23.459], [1.023, 6.654, 19.768], [2.58, 9.065, 23.89], [8.351, 4.006, 16.0], [0.831, 4.139, 22.07], [0.826, 1.416, 21.875], [2.58, 3.816, 23.888], [9.578, 6.622, 23.829], [7.827, 6.667, 21.874], [5.859, 2.597, 19.829], [10.459, 0.643, 15.607], [6.078, 6.624, 23.829], [9.58, 3.813, 23.882], [3.568, 3.668, 15.44], [2.582, 0.004, 22.362], [0.746, 10.215, 19.394], [6.079, 1.375, 23.831], [6.079, 5.254, 22.358], [3.416, 6.36, 16.206], [9.562, 5.743, 20.186], [6.222, 4.067, 18.54], [4.199, 1.359, 19.626], [7.829, 9.39, 22.071], [6.08, 0.004, 22.361], [9.58, 9.062, 23.882], [6.08, 3.816, 23.885], [7.695, 1.36, 19.76], [4.327, 6.665, 21.872], [4.607, 0.183, 18.073], [2.715, 7.78, 19.338], [2.54, 0.218, 20.188], [6.324, 5.407, 20.24], [4.329, 4.138, 22.071], [4.329, 7.916, 23.459], [6.121, 0.064, 20.182], [6.25, 0.731, 15.376], [7.83, 2.668, 23.459], [4.265, 6.696, 19.795], [7.627, 1.85, 16.388], [4.33, 9.388, 22.072], [2.565, 5.35, 20.201], [6.171, 9.334, 18.277], [7.796, 6.746, 19.732], [9.581, 0.003, 22.359], [0.833, 9.39, 22.072], [2.58, 5.253, 22.358], [7.829, 4.14, 22.07], [8.029, 8.221, 18.307], [7.478, 0.433, 17.919], [9.522, 0.416, 20.142], [0.644, 5.974, 17.933], [9.667, 1.846, 16.996], [9.58, 1.371, 23.831], [0.828, 6.664, 21.874], [3.35, 2.58, 18.329], [9.911, 8.108, 17.163], [7.157, 10.441, 13.23], [1.353, 1.724, 14.637], [2.762, 4.689, 17.523], [8.455, 3.545, 13.036], [5.019, 7.124, 14.383], [0.073, 4.758, 13.944], [8.231, 8.4, 12.535], [8.121, 3.028, 18.762], [3.023, 5.344, 13.397], [4.19, 1.383, 16.135], [10.017, 9.181, 15.236], [1.079, 3.835, 16.432], [4.286, 3.699, 11.983], [6.371, 4.337, 13.762], [8.735, 1.32, 14.678], [3.549, 7.893, 12.928], [8.782, 6.636, 15.792], [10.036, 7.135, 13.641], [9.821, 3.995, 17.702]]}, "structure_after_r2SCAN": {"cell_angstrom": [10.5, 10.5, 29.0], "elements": "O O O O Si O O Si O O O Si O O Si O O Si O O O O O O O O O O Si O Si O Si O O Si O Si O O O O Si O Si O O Si O O Si Si Si O O Si O O O O O Si Si O Si Si O Si Si Si O O O O O O O O O O Hf Hf Hf Hf Hf O Hf O O Hf Hf O O O O O O O O Hf O O O Hf Hf O Hf O O Hf Hf O Hf O O Hf O O O O O O Hf O O Hf Hf Hf O O Hf Hf Hf O Hf O O O O O O O O O Dy La O Dy La O O O O O La O O O O O Dy O La Dy", "tags": "01000010101100001000110010110110011101110110101010101000111111100011011021212121222121112212122222112212122111122221211112211211211122221111122111111111111111111111", "positions_angstrom": [[1.927, 1.31, 7.506], [6.244, 5.276, 9.877], [3.949, 4.829, 5.734], [0.362, 1.265, 5.385], [1.901, 1.433, 5.873], [4.692, 8.739, 5.25], [8.493, 5.884, 12.261], [2.369, 4.428, 5.864], [8.834, 9.729, 9.736], [0.579, 6.617, 7.308], [6.176, 7.209, 11.467], [5.328, 6.569, 10.25], [9.398, 4.539, 7.086], [5.057, 4.369, 7.935], [8.849, 8.543, 5.93], [2.846, 0.21, 5.358], [0.128, 9.438, 11.811], [0.757, 1.27, 8.622], [10.086, 7.746, 5.209], [2.122, 8.178, 5.729], [6.152, 1.821, 12.347], [1.87, 4.324, 11.173], [7.41, 8.107, 5.297], [7.438, 3.297, 8.311], [5.526, 2.707, 9.942], [5.612, 6.641, 6.544], [4.953, 7.716, 9.178], [2.69, 9.267, 10.798], [5.364, 5.053, 6.504], [0.049, 8.355, 19.294], [4.978, 2.355, 11.425], [6.166, 9.104, 7.368], [8.04, 3.655, 6.834], [8.859, 0.894, 11.796], [0.118, 5.136, 9.41], [9.259, 8.288, 9.113], [9.86, 1.13, 7.818], [1.182, 8.544, 10.934], [3.72, 1.3, 11.277], [0.936, 2.727, 9.298], [2.357, 2.89, 5.311], [0.371, 8.123, 9.566], [0.527, 3.865, 10.356], [6.804, 4.389, 6.023], [9.756, -0.007, 10.866], [1.598, 4.3, 7.32], [4.798, 9.591, 12.237], [5.981, 8.136, 6.061], [5.204, 8.349, 16.748], [1.528, 5.65, 5.11], [4.016, 10.243, 10.994], [9.491, 1.085, 6.23], [6.112, 3.878, 9.044], [8.904, 10.156, 5.779], [3.611, 9.394, 7.556], [0.962, 7.053, 5.791], [5.94, 2.834, 16.858], [1.511, 7.377, 12.013], [8.357, 7.237, 9.966], [0.602, 0.369, 9.939], [9.877, 3.428, 11.315], [4.18, 7.713, 15.669], [7.815, 7.145, 11.526], [8.875, 8.168, 7.504], [4.966, 9.235, 8.447], [0.256, 5.11, 7.824], [3.91, 6.124, 10.98], [7.765, 5.501, 16.24], [3.306, 9.262, 5.957], [3.209, 4.879, 11.808], [4.954, 10.277, 9.647], [8.444, 2.309, 6.01], [2.591, 6.616, 23.72], [5.914, 7.868, 19.578], [2.587, 1.366, 23.723], [4.632, 5.274, 18.331], [6.089, 9.056, 23.779], [0.67, 10.172, 17.376], [4.336, 1.406, 21.769], [6.184, 5.542, 16.161], [9.59, 5.244, 22.249], [4.339, 2.659, 23.353], [0.84, 7.908, 23.351], [1.614, 3.677, 14.507], [7.838, 7.908, 23.35], [3.211, 8.765, 14.884], [4.939, 5.065, 14.648], [7.914, 5.469, 17.936], [7.838, 1.408, 21.768], [0.839, 2.658, 23.352], [1.026, 6.629, 19.665], [2.59, 9.056, 23.782], [8.362, 3.991, 15.919], [0.841, 4.13, 21.963], [0.835, 1.407, 21.767], [2.59, 3.807, 23.78], [9.588, 6.612, 23.721], [7.836, 6.658, 21.766], [5.866, 2.561, 19.717], [10.484, 0.617, 15.544], [6.087, 6.615, 23.721], [9.589, 3.804, 23.774], [3.568, 3.663, 15.383], [2.592, -0.006, 22.254], [0.756, 10.179, 19.32], [6.089, 1.366, 23.723], [6.089, 5.245, 22.25], [3.411, 6.359, 16.14], [9.575, 5.707, 20.086], [6.225, 4.043, 18.449], [4.197, 1.341, 19.516], [7.839, 9.381, 21.963], [6.089, -0.005, 22.253], [9.59, 9.052, 23.774], [6.09, 3.806, 23.778], [7.702, 1.337, 19.66], [4.337, 6.656, 21.764], [4.618, 0.17, 17.976], [2.719, 7.756, 19.235], [2.554, 0.199, 20.091], [6.335, 5.387, 20.141], [4.339, 4.129, 21.964], [4.339, 7.907, 23.351], [6.138, 0.035, 20.083], [6.254, 0.694, 15.307], [7.84, 2.659, 23.352], [4.274, 6.68, 19.684], [7.635, 1.829, 16.317], [4.339, 9.379, 21.964], [2.575, 5.33, 20.095], [6.186, 9.317, 18.192], [7.802, 6.728, 19.629], [9.591, -0.006, 22.251], [0.843, 9.381, 21.964], [2.59, 5.244, 22.251], [7.839, 4.131, 21.962], [8.038, 8.202, 18.215], [7.485, 0.413, 17.828], [9.526, 0.382, 20.043], [0.655, 5.953, 17.829], [9.686, 1.83, 16.928], [9.59, 1.362, 23.724], [0.838, 6.655, 21.766], [3.349, 2.569, 18.238], [9.929, 8.073, 17.081], [7.167, 10.416, 13.193], [1.424, 1.67, 14.61], [2.754, 4.68, 17.441], [8.469, 3.514, 13.006], [5.025, 7.114, 14.324], [0.096, 4.717, 13.874], [8.236, 8.376, 12.49], [8.116, 2.996, 18.659], [3.03, 5.371, 13.352], [4.169, 1.359, 16.031], [10.036, 9.158, 15.176], [1.078, 3.8, 16.34], [4.268, 3.688, 11.99], [6.377, 4.329, 13.705], [8.761, 1.304, 14.619], [3.562, 7.896, 12.875], [8.796, 6.618, 15.715], [10.049, 7.109, 13.571], [9.825, 3.975, 17.627]]}, "notes_on_the_results": {"known_limit": "Where our DFT code holds a lanthanide's 4f shell in the core, it uses pslibrary's PAW files with an added f projector. That projector was set by agreement with VASP, so a repeat in VASP isn't wholly independent. "}, "run_times": ["melt and quench of 2 cells with the learned potential PET-MAD, 64 runs (164 atoms): 2,774 to 5,912 s each on 4 vCPUs (AMD EPYC, Intel Xeon).", "r²SCAN relaxation in our DFT code, 128 runs (164 atoms): 111 to 2,070 s each on 16 vCPUs (AMD EPYC, Intel Xeon).", "HSE06 single point in our DFT code, 4 runs (164 atoms): 469 to 1,177 s each on 16 vCPUs (AMD EPYC, Intel Xeon)."]}